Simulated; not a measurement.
{"formula": "YPd7", "space_group": "Fm-3m", "property": "plasma frequency and Fermi velocity", "method": {"name": "r²SCAN", "program": "The DFT code and BoltzTraP2 26.3.1", "known_error": "In our tests on 28 metals, its plasma frequencies missed the measured ones by 13% in the median and were mostly too high, most of all in the magnets Fe and FeSn, at 1.7 and 2.6 times the measured."}, "notes": ["BoltzTraP2 interpolated the bands from 364 irreducible k-points. The sums over the Fermi surface are at 300 K, without spin–orbit coupling. The plasma frequency is Drude's, unscreened. All electrons are taken to have one mean free path λ, which isn't calculated. Correlations that make electrons heavier are left out."], "values": {"plasma_frequency_eV": 4.32, "rms_fermi_velocity_1e5_m_per_s": 3.57, "resistivity_times_mean_free_path_1e-16_ohm_m2": 11.6}, "structure": {"cell": {"a": 7.994}, "sites": [["Y", "4a", 0, 0, 0], ["Pd", "4b", 0.5, 0.5, 0.5], ["Pd", "24d", 0, 0.25, 0.25]], "relaxed_in": "r²SCAN", "starting_structure": "a calculated one from the Alexandria database"}, "ground_state": {"method": "r²SCAN", "program": "dft", "energy_above_hull_meV_per_atom": 0, "magnetic_order": "none"}, "notes_on_the_results": {"notes": ["On their own k-mesh, these sums have 0.89 states per eV and atom at the Fermi level."]}, "run_times": {"this_property": ["r²SCAN single point with band energies, 3 runs (8 atoms, 7×7×7 k-mesh): from 9 s (bands at 29 k-points) to 19 s (bands at 145 k-points) on 4 vCPUs (AMD EPYC), summing to 39 s.", "r²SCAN single point with band energies, 4 runs (8 atoms, 7×7×7 k-mesh): from 7 s (bands at 364 k-points) to 17 s (bands at 320 k-points) on 16 vCPUs (AMD EPYC), summing to 49 s.", "BoltzTraP2, band interpolation and Boltzmann transport, 4 runs (8 atoms, 15 bands): from 14 s (29 irreducible k-points) to 21 s (72 irreducible k-points) on 4 vCPUs (AMD EPYC), summing to 73 s.", "Together these used 21 vCPU-minutes."]}}